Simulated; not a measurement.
{"formula": "ZnBr2", "space_group": "I4_1/acd", "property": "relaxed structure and ground state", "method": {"name": "revPBE", "program": "dft", "in_general": "The crystal is relaxed with density functional theory in a plane-wave PAW code, using revPBE, a GGA functional, with spin. DFT starts from a learned potential's guess (PET-MAD or PET-OMat) where that lies near the starting structure, and from the starting structure too where the guess goes far. A few collinear magnetic orders are tried wherever a moment survives, and the relaxation keeps the starting symmetry unless such an order lowers it. All this is at 0 K, for perfectly ordered crystals, without zero-point energy, spin–orbit coupling, a Hubbard U or long-range dispersion forces."}, "values": {"volume_Å3_per_atom": 42.9, "density_g_per_cm3": 2.91, "formation_energy_eV_per_atom": -0.94, "band_gap_eV": 3.61, "least_direct_gap_eV": 3.61, "magnetic_order": "none"}, "structure": {"origin_choice": 2, "cell": {"a": 13.78, "c": 21.687}, "sites": [["Zn", "32g", 0.0671, 0.1243, 0.3108], ["Br", "16d", 0, 0.25, 0.0081], ["Br", "16e", 0.1552, 0, 0.25], ["Br", "32g", 0.0583, 0.0493, 0.8753]], "relaxed_in": "revPBE", "starting_structure": "a measured one from the Crystallography Open Database", "before_relaxation": {"space_group": "I4_1/acd", "origin_choice": 2, "cell": {"a": 11.389, "c": 21.773}, "sites": [["Zn", "32g", 0.1112, 0.1243, 0.3123], ["Br", "16d", 0, 0.25, 0.0043], ["Br", "16e", 0.2366, 0, 0.25], ["Br", "32g", 0.0135, 0.0028, 0.8754]]}}, "measured": ["The calculation began from the structure of COD 8104393 (Zeitschrift für Kristallographie 166, 189, 1984)."], "notes_on_the_results": {"notes": ["Relaxed ZnBr₂: space group I4_1/acd, 48 atoms in the primitive cell, 42.90 Å³ per atom, 2.91 g/cm³", "Neighbours: Zn has 4 Br (1 at 2.45, 1 at 2.47 and 2 at 2.48 Å) [ZnBr₄ tetrahedron, angles 101 to 112°]. Br1 has 2 Zn at 2.47 Å (105° apart). Br2 has 2 Zn at 2.48 Å (121° apart). Br3 has 2 Zn at 2.45 and 2.48 Å (106° apart). The shortest Zn–Zn distance is 3.93 Å.", "DFT ends in this structure both from the starting structure and from a learned potential's guess.", "Formation energy: −0.940 eV per atom, from hcp Zn (space group P6_3/mmc) and solid Br₂ (space group Cmce).", "Magnetism: no moments survive from a start with parallel spins.", "Band gap (revPBE): 3.61 eV, direct, at Γ."]}, "run_times": {"this_calculation": ["The learned potential PET-MAD, first guess at the structure, which DFT may not use (48 atoms): 23 s on 4 vCPUs (AMD EPYC).", "revPBE single point, 2 runs (48 atoms, 2×2×2 k-mesh, spin-polarised): 72 to 75 s each on 4 vCPUs (Intel Xeon).", "revPBE relaxation, 5 runs (48 atoms): from 10 s (4 k-points, 2 steps) to 42 s (9 k-points, 9 steps) on 16 vCPUs, summing to 2.5 min.", "revPBE single point with band energies, 2 runs (48 atoms, 2×2×2 k-mesh): 16 s (bands at 3 k-points) and 41 s (bands at 25 k-points) on 16 vCPUs (Intel Xeon).", "Together these used 66 vCPU-minutes."]}}